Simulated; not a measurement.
{"formula": "RaLa2Br8", "space_group": "C2/m", "property": "electric field gradients and quadrupole couplings", "method": {"name": "r²SCAN+rVV10", "program": "dft", "known_error": "In our tests on 74 crystals, 83 quadrupole couplings of various elements lay typically 10% from the measured ones, and within 25% four times in five, though small ones can be far off."}, "notes": ["The gradients are for atoms at rest. Vzz is the tensor's principal value of largest size. A coupling is the size of eQVzz/h, for the isotope's tabulated quadrupole moment Q (Stone, IAEA, INDC(NDS)-0833, 2021). A site's number counts its element's sites in the structure's order.", "We haven't compared a gradient at Ra with measurement, so the known error doesn't cover it.", "The values leave out spin–orbit coupling.", "The remaining notes are on the crystal's structure and ground state.", "Nearly all the compounds of Ra from which the hull is built are copies of like elements' compounds, so a missing competing phase is likelier than usual.", "The gap of a halide in r²SCAN+rVV10 is typically 25 to 35% too narrow, by our tests.", "With spin–orbit coupling a gap in r²SCAN+rVV10 is usually too narrow, so it needn't be nearer the real one than the gap without."], "structure": {"cell": {"a": 9.213, "b": 13.526, "c": 5.785, "beta": 103.78}, "sites": [["Ra", "2a", 0, 0, 0], ["La", "4h", 0, 0.3195, 0.5], ["Br", "4g", 0, 0.2486, 0], ["Br", "4i", 0.3839, 0, 0.1938], ["Br", "8j", 0.192, 0.1304, 0.5809]], "relaxed_in": "r²SCAN+rVV10", "starting_structure": "a guess, made by putting other elements into a known structure and scaling its cell"}, "values": {"sites": {"Ra": {"Vzz_1e21_V_per_m2": 13.6, "asymmetry": 0.51}, "La": {"Vzz_1e21_V_per_m2": 6.04, "asymmetry": 0.06, "isotope": "139La", "quadrupole_coupling_size_MHz": 30.1, "highest_NQR_line_MHz": 6.45}, "Br1": {"Vzz_1e21_V_per_m2": 12.4, "asymmetry": 0.72, "Vzz_axis": "along c", "isotope": "79Br", "quadrupole_coupling_size_MHz": 92.6, "highest_NQR_line_MHz": 50.2}, "Br2": {"Vzz_1e21_V_per_m2": -13.6, "asymmetry": 0.29, "Vzz_axis": "at 76° to its shortest bond (to La)", "isotope": "79Br", "quadrupole_coupling_size_MHz": 101, "highest_NQR_line_MHz": 51.4}, "Br3": {"Vzz_1e21_V_per_m2": -7.24, "asymmetry": 0.8, "Vzz_axis": "at 82° to its shortest bond (to La)", "isotope": "79Br", "quadrupole_coupling_size_MHz": 54.0, "highest_NQR_line_MHz": 29.7}}}, "ground_state": {"method": "r²SCAN+rVV10", "program": "dft", "energy_above_hull_meV_per_atom": 28, "magnetic_order": "none"}, "notes_on_the_results": {"notes": ["By Löwdin's projections, Br1's p orbital along the axis of Vzz holds 1.71 electrons, and the two across it 1.85 each on average; Br2's p orbital along the axis of Vzz holds 1.87 electrons, and the two across it 1.76 each on average; Br3's p orbital along the axis of Vzz holds 1.85 electrons, and the two across it 1.77 each on average. These counts move charge from anions to cations, so they compare only between sites with like neighbours, and to about 0.03 electron. In our tests an imbalance of under 0.2 electron followed the gradient poorly."]}, "run_times": {"this_property": ["r²SCAN+rVV10 single point with electric field gradients (11 atoms, 128 k-points): 15 s on 16 vCPUs (Intel Xeon).", "r²SCAN+rVV10 single point (11 atoms, 128 k-points): 17 s on 16 vCPUs (Intel Xeon).", "Together these used 8.5 vCPU-minutes."]}}